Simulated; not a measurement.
{"material": "amorphous Sc₀.₆Zr₀.₄O₁.₇ on Si", "family": "amorphous insulators on silicon, germanium and other cubic channels", "design": {"channel": "Si", "host": "Sc", "guest": "Zr", "share": 0.4, "nitrogen": 0}, "what": "one periodic stack of partly crystallised Sc₀.₆Zr₀.₄O₁.₇ and Si(001), with two interfaces", "formula": "Sc26Zr17O89Si88", "method": "A stack is periodic, with two abrupt interfaces on Si(001), and has no native oxide, interlayer, hydrogen or fixed charge. The insulator has just enough extra anions to take the electrons of the faces' cut bonds. The insulator was melted and quenched between the faces by the learned potential PET-MAD, with every mass set to 25 u, under restraints that keep the channel whole, its back bonds free of anions, the anions apart and the film unpolarised. Then r²SCAN relaxed it for up to about eight steps at one k-point, with the channel's inner planes held, and lined up the two sides by the potentials at their atoms. The insulator's edges are medians over 6 cells of the glass alone, which PET-MAD quenched and r²SCAN relaxed. They are from PBE0 with 1/ε∞ of exact exchange, in one snapshot of PET-MAD's zero-point and 300 K vibrations. The channel's edges are HSE06's at r²SCAN's lattice, with the valence edge raised as spin–orbit coupling raises r²SCAN's. The code is our DFT code, but for the channel's lattice and spin–orbit shift and the glass's ε∞, which are VASP's.", "check_against_measurements": {"summary": "This method failed its check, against internal photoemission from one group on 12 channels and photoemission from seven groups on silicon. Between channels, a change in the insulator's conduction edge over the channel's valence edge was 0.68 eV off (root mean square), where 0.5 was allowed and predicting no change gives 0.70. A change of insulator was 0.69 eV off for electrons, against 0.64, and 0.87 for holes, against 0.92. Without silica, both were about twice as far off as predicting no change. Against internal photoemission, the conduction edges of insulators other than silica lay 0.5 eV too low on silicon, on average, and 0.5 eV too high on germanium. Barriers for holes were 0.7 eV too high on average, and Al₂O₃'s and HfO₂'s on silicon 0.9 to 2.3 eV too high. Nine of the alloy channels weren't compared, SiGe among them. The channel's gap, which the barrier for electrons subtracts, is unchecked, as are the density, the permittivity and the bonds.", "properties": {}}, "caveats": ["The potential feels no long-range field, and it sets where the ions near the interface end up, and so the interface's dipole. Melting eight pairs again in r²SCAN moved their mean barriers by up to 0.7 eV, and the standard errors leave that out.", "A stack has a gap if r²SCAN gives it over 0.3 eV at its one k-point. The others are averaged in, and the mean is unsound if they are the majority.", "By our own rule, a cell is partly crystallised if its cations' strongest Bragg peak is over half a perfect crystal's. Glassy ones have 0.15 to 0.4 of it, and some lie between.", "The hybrid's gaps of these glasses can miss those of real films by about 2 eV either way. Silica's is 9.9 eV against a measured 8.9 (Afanas'ev and Stesmans, 2000)."], "against_photoemission": "This very pair wasn't compared. In the check's Sc₂O₃ on Si, the insulator's conduction edge over the channel's valence edge is 0.33 eV below one group's measured value, and the barrier for holes is 0.51 eV above what follows from that group's gap of the insulator. This design may miss by another amount.", "this_stack": {"electron_barrier_ev": 1.603, "hole_barrier_ev": 2.915, "r2scan_gap_at_one_k_point_ev": 1.307}, "mean_of_all_stacks": {"electron_barrier_ev": 1.324, "hole_barrier_ev": 3.195, "percent_with_a_gap": 100.0}, "partly_crystallised": true, "strongest_bragg_peak_of_the_cations": 0.511, "mean_atom_of_the_channel_faces": {"bonds_to_insulator_anions": 2.0, "bonds_to_insulator_cations": 0.0, "bonds_along_the_face": 0.0, "share_with_under_four_bonds": 0.0}, "largest_force_left_ev_angstrom": 0.08, "quench_ps": 13.8, "structure_from_learned_potential": {"lattice_angstrom": [[10.88, 0.0, 0.0], [0.0, 10.88, 0.0], [0.0, 0.0, 31.065]], "sites_fractional": [["Si", 0.0242, 0.0145, 0.4401], ["Si", 0.2295, 0.2251, 0.4344], ["Si", 0.9696, 0.4672, 0.4395], ["Si", 0.2656, 0.7563, 0.4355], ["Si", 0.4756, 0.9678, 0.4353], ["Si", 0.7614, 0.2586, 0.4433], ["Si", 0.5216, 0.5122, 0.4396], ["Si", 0.7309, 0.7217, 0.4399], ["Si", 0.1161, 0.3674, 0.3942], ["Si", 0.3725, 0.1164, 0.3929], ["Si", 0.1227, 0.8697, 0.3947], ["Si", 0.3781, 0.6165, 0.3943], ["Si", 0.626, 0.3676, 0.3964], ["Si", 0.8739, 0.1208, 0.398], ["Si", 0.6244, 0.8633, 0.3947], ["Si", 0.8699, 0.6151, 0.3953], ["Si", 0.9933, 0.2443, 0.3503], ["Si", 0.246, 0.9947, 0.3495], ["Si", 0.9954, 0.7449, 0.3518], ["Si", 0.246, 0.4953, 0.3516], ["Si", 0.4987, 0.2474, 0.3515], ["Si", 0.7487, 0.9971, 0.3526], ["Si", 0.4976, 0.7457, 0.3497], ["Si", 0.7459, 0.4946, 0.3504], ["Si", 0.125, 0.125, 0.3064], ["Si", 0.375, 0.375, 0.3064], ["Si", 0.125, 0.625, 0.3064], ["Si", 0.375, 0.875, 0.3064], ["Si", 0.625, 0.125, 0.3064], ["Si", 0.875, 0.375, 0.3064], ["Si", 0.625, 0.625, 0.3064], ["Si", 0.875, 0.875, 0.3064], ["Si", 0.0, 0.0, 0.2627], ["Si", 0.25, 0.25, 0.2627], ["Si", 0.0, 0.5, 0.2627], ["Si", 0.25, 0.75, 0.2627], ["Si", 0.5, 0.0, 0.2627], ["Si", 0.75, 0.25, 0.2627], ["Si", 0.5, 0.5, 0.2627], ["Si", 0.75, 0.75, 0.2627], ["Si", 0.125, 0.375, 0.2189], ["Si", 0.375, 0.125, 0.2189], ["Si", 0.125, 0.875, 0.2189], ["Si", 0.375, 0.625, 0.2189], ["Si", 0.625, 0.375, 0.2189], ["Si", 0.875, 0.125, 0.2189], ["Si", 0.625, 0.875, 0.2189], ["Si", 0.875, 0.625, 0.2189], ["Si", 0.0, 0.25, 0.1751], ["Si", 0.25, 0.0, 0.1751], ["Si", 0.0, 0.75, 0.1751], ["Si", 0.25, 0.5, 0.1751], ["Si", 0.5, 0.25, 0.1751], ["Si", 0.75, 0.0, 0.1751], ["Si", 0.5, 0.75, 0.1751], ["Si", 0.75, 0.5, 0.1751], ["Si", 0.125, 0.125, 0.1313], ["Si", 0.375, 0.375, 0.1313], ["Si", 0.125, 0.625, 0.1313], ["Si", 0.375, 0.875, 0.1313], ["Si", 0.625, 0.125, 0.1313], ["Si", 0.875, 0.375, 0.1313], ["Si", 0.625, 0.625, 0.1313], ["Si", 0.875, 0.875, 0.1313], ["Si", 0.001, 0.0017, 0.0886], ["Si", 0.2564, 0.2497, 0.0874], ["Si", 0.0027, 0.5003, 0.0848], ["Si", 0.2536, 0.7483, 0.0857], ["Si", 0.5022, 0.0, 0.0856], ["Si", 0.7493, 0.2529, 0.0861], ["Si", 0.5016, 0.5017, 0.0867], ["Si", 0.755, 0.7436, 0.0872], ["Si", 0.1398, 0.3792, 0.0431], ["Si", 0.388, 0.1361, 0.0407], ["Si", 0.1318, 0.884, 0.0445], ["Si", 0.3844, 0.6284, 0.0405], ["Si", 0.6306, 0.3846, 0.0411], ["Si", 0.8833, 0.1316, 0.0444], ["Si", 0.6309, 0.8686, 0.0444], ["Si", 0.8786, 0.6252, 0.0384], ["Si", 0.0317, 0.2371, 0.0014], ["Si", 0.2365, 0.033, 0.0016], ["Si", 0.9852, 0.7849, 0.0014], ["Si", 0.2809, 0.4853, 0.9963], ["Si", 0.4944, 0.2837, 0.9936], ["Si", 0.774, 0.9831, 0.0057], ["Si", 0.5294, 0.734, 0.9952], ["Si", 0.7329, 0.5209, 0.9919], ["Zr", 0.3452, 0.5585, 0.6057], ["Zr", 0.1244, 0.1113, 0.6731], ["Sc", 0.1724, 0.9025, 0.8386], ["O", 0.584, 0.8645, 0.6479], ["O", 0.1313, 0.1203, 0.4548], ["O", 0.7971, 0.7829, 0.4801], ["O", 0.6129, 0.6306, 0.7108], ["O", 0.6266, 0.506, 0.7861], ["O", 0.9184, 0.5466, 0.7897], ["O", 0.5665, 0.2518, 0.9479], ["O", 0.1264, 0.1263, 0.9869], ["O", 0.0009, 0.5047, 0.5714], ["O", 0.7998, 0.4533, 0.7294], ["Sc", 0.6362, 0.4008, 0.8973], ["Sc", 0.2398, 0.4452, 0.6954], ["Sc", 0.1409, 0.6559, 0.9129], ["Zr", 0.9733, 0.5662, 0.7202], ["O", 0.1523, 0.6016, 0.7252], ["O", 0.3492, 0.5935, 0.6684], ["O", 0.3384, 0.8672, 0.801], ["Zr", 0.7118, 0.6704, 0.7645], ["O", 0.2253, 0.4219, 0.6325], ["Zr", 0.8663, 0.3503, 0.6701], ["O", 0.795, 0.4574, 0.8592], ["Zr", 0.9052, 0.614, 0.8484], ["O", 0.8332, 0.9827, 0.7909], ["O", 0.8194, 0.2229, 0.8009], ["O", 0.6299, 0.6132, 0.4561], ["Sc", 0.2685, 0.7118, 0.7622], ["O", 0.0416, 0.7679, 0.6366], ["O", 0.5364, 0.9917, 0.8808], ["O", 0.0347, 0.3974, 0.7028], ["O", 0.7667, 0.4582, 0.9457], ["O", 0.019, 0.2175, 0.636], ["Sc", 0.1831, 0.1876, 0.8365], ["Zr", 0.9156, 0.1126, 0.8451], ["Zr", 0.4551, 0.1349, 0.8318], ["O", 0.4528, 0.1445, 0.6479], ["O", 0.7726, 0.0043, 0.5467], ["O", 0.5944, 0.0404, 0.8006], ["O", 0.0111, 0.9939, 0.5741], ["Sc", 0.4063, 0.8764, 0.5221], ["O", 0.225, 0.5544, 0.955], ["O", 0.881, 0.8902, 0.9824], ["O", 0.2441, 0.2216, 0.7005], ["O", 0.0405, 0.9917, 0.7112], ["Sc", 0.6226, 0.0408, 0.6481], ["O", 0.8098, 0.2159, 0.8936], ["O", 0.5135, 0.6573, 0.6104], ["O", 0.3402, 0.2861, 0.8244], ["O", 0.023, 0.527, 0.8899], ["Sc", 0.6137, 0.0966, 0.5313], ["Zr", 0.8604, 0.1195, 0.5934], ["O", 0.2205, 0.699, 0.4808], ["O", 0.2295, 0.2144, 0.5658], ["O", 0.7152, 0.4574, 0.5466], ["O", 0.0251, 0.7505, 0.5506], ["O", 0.5097, 0.4934, 0.8737], ["O", 0.6097, 0.8166, 0.7753], ["O", 0.6303, 0.629, 0.9807], ["O", 0.4666, 0.2001, 0.5481], ["O", 0.985, 0.3041, 0.959], ["Zr", 0.4329, 0.2021, 0.7108], ["O", 0.7955, 0.9798, 0.8787], ["O", 0.9927, 0.9717, 0.4885], ["O", 0.0054, 0.7652, 0.8688], ["O", 0.8768, 0.7442, 0.7388], ["O", 0.2895, 0.2884, 0.475], ["O", 0.2566, 0.7954, 0.8871], ["Zr", 0.4623, 0.9265, 0.7588], ["Zr", 0.1302, 0.6096, 0.5292], ["O", 0.3865, 0.1014, 0.7657], ["O", 0.5779, 0.24, 0.8629], ["O", 0.5995, 0.2718, 0.7508], ["Sc", 0.3641, 0.0938, 0.59], ["O", 0.3434, 0.5791, 0.7927], ["Zr", 0.1381, 0.8598, 0.5959], ["O", 0.4751, 0.4449, 0.5742], ["O", 0.7634, 0.728, 0.8303], ["O", 0.7022, 0.2062, 0.4865], ["O", 0.8957, 0.5507, 0.6597], ["O", 0.219, 0.0048, 0.6326], ["O", 0.667, 0.3764, 0.6601], ["O", 0.516, 0.9998, 0.4841], ["O", 0.4732, 0.4673, 0.4868], ["O", 0.299, 0.9873, 0.9569], ["O", 0.2525, 0.7057, 0.5766], ["Sc", 0.1139, 0.342, 0.5895], ["O", 0.4801, 0.7977, 0.9509], ["Sc", 0.6098, 0.8031, 0.5874], ["Zr", 0.6624, 0.1176, 0.9102], ["O", 0.2998, 0.0528, 0.8604], ["Sc", 0.8858, 0.3967, 0.5363], ["Sc", 0.4928, 0.7169, 0.6735], ["O", 0.3675, 0.8635, 0.4508], ["Sc", 0.3659, 0.3389, 0.5291], ["O", 0.0391, 0.758, 0.9531], ["Sc", 0.9452, 0.8896, 0.9117], ["Sc", 0.6423, 0.346, 0.5977], ["Sc", 0.8778, 0.8633, 0.5306], ["Sc", 0.5716, 0.5619, 0.5329], ["O", 0.5807, 0.0504, 0.7136], ["O", 0.3834, 0.381, 0.9809], ["O", 0.0437, 0.0087, 0.8845], ["O", 0.8069, 0.0301, 0.6425], ["Zr", 0.3854, 0.9048, 0.9112], ["O", 0.2536, 0.9677, 0.5452], ["O", 0.8253, 0.2017, 0.7069], ["O", 0.0302, 0.2606, 0.8587], ["O", 0.1082, 0.8021, 0.7863], ["O", 0.8362, 0.322, 0.6027], ["O", 0.7849, 0.7488, 0.5778], ["Zr", 0.7209, 0.1327, 0.7521], ["Sc", 0.6927, 0.903, 0.8298], ["Sc", 0.9281, 0.3665, 0.9051], ["O", 0.0756, 0.0552, 0.8056], ["O", 0.6666, 0.1645, 0.5928], ["Sc", 0.4474, 0.4572, 0.8174], ["O", 0.0151, 0.5158, 0.4864], ["O", 0.9902, 0.241, 0.5427], ["Sc", 0.1094, 0.095, 0.5299], ["O", 0.3858, 0.8067, 0.7186], ["O", 0.8651, 0.3659, 0.459], ["O", 0.4201, 0.3867, 0.7119], ["O", 0.5011, 0.9624, 0.5701], ["O", 0.7012, 0.0356, 0.9645], ["Sc", 0.9231, 0.6579, 0.6074], ["Zr", 0.9771, 0.8987, 0.7589], ["Sc", 0.604, 0.4417, 0.7164], ["O", 0.522, 0.7388, 0.5304], ["O", 0.237, 0.4689, 0.5502], ["Sc", 0.7842, 0.401, 0.7938]]}, "structure_after_r2scan": {"lattice_angstrom": [[10.88, 0.0, 0.0], [0.0, 10.88, 0.0], [0.0, 0.0, 31.065]], "sites_fractional": [["Si", 0.0208, 0.018, 0.4399], ["Si", 0.227, 0.2277, 0.4347], ["Si", 0.9677, 0.4714, 0.4395], ["Si", 0.2627, 0.7604, 0.4351], ["Si", 0.4716, 0.9714, 0.4353], ["Si", 0.7595, 0.2633, 0.443], ["Si", 0.5183, 0.5157, 0.4382], ["Si", 0.7276, 0.7247, 0.44], ["Si", 0.1152, 0.371, 0.395], ["Si", 0.3706, 0.12, 0.3933], ["Si", 0.1198, 0.8728, 0.3949], ["Si", 0.3753, 0.6204, 0.3941], ["Si", 0.624, 0.3702, 0.3963], ["Si", 0.8716, 0.1237, 0.3983], ["Si", 0.622, 0.8672, 0.3955], ["Si", 0.8684, 0.6189, 0.3958], ["Si", 0.9937, 0.2457, 0.3505], ["Si", 0.2461, 0.9956, 0.3495], ["Si", 0.9954, 0.7457, 0.3514], ["Si", 0.2457, 0.4962, 0.3513], ["Si", 0.4986, 0.248, 0.3511], ["Si", 0.7483, 0.9979, 0.3524], ["Si", 0.498, 0.7474, 0.3497], ["Si", 0.7464, 0.4958, 0.3504], ["Si", 0.125, 0.125, 0.3064], ["Si", 0.375, 0.375, 0.3064], ["Si", 0.125, 0.625, 0.3064], ["Si", 0.375, 0.875, 0.3064], ["Si", 0.625, 0.125, 0.3064], ["Si", 0.875, 0.375, 0.3064], ["Si", 0.625, 0.625, 0.3064], ["Si", 0.875, 0.875, 0.3064], ["Si", 0.0, 0.0, 0.2627], ["Si", 0.25, 0.25, 0.2627], ["Si", 0.0, 0.5, 0.2627], ["Si", 0.25, 0.75, 0.2627], ["Si", 0.5, 0.0, 0.2627], ["Si", 0.75, 0.25, 0.2627], ["Si", 0.5, 0.5, 0.2627], ["Si", 0.75, 0.75, 0.2627], ["Si", 0.125, 0.375, 0.2189], ["Si", 0.375, 0.125, 0.2189], ["Si", 0.125, 0.875, 0.2189], ["Si", 0.375, 0.625, 0.2189], ["Si", 0.625, 0.375, 0.2189], ["Si", 0.875, 0.125, 0.2189], ["Si", 0.625, 0.875, 0.2189], ["Si", 0.875, 0.625, 0.2189], ["Si", 0.0, 0.25, 0.1751], ["Si", 0.25, 0.0, 0.1751], ["Si", 0.0, 0.75, 0.1751], ["Si", 0.25, 0.5, 0.1751], ["Si", 0.5, 0.25, 0.1751], ["Si", 0.75, 0.0, 0.1751], ["Si", 0.5, 0.75, 0.1751], ["Si", 0.75, 0.5, 0.1751], ["Si", 0.125, 0.125, 0.1313], ["Si", 0.375, 0.375, 0.1313], ["Si", 0.125, 0.625, 0.1313], ["Si", 0.375, 0.875, 0.1313], ["Si", 0.625, 0.125, 0.1313], ["Si", 0.875, 0.375, 0.1313], ["Si", 0.625, 0.625, 0.1313], ["Si", 0.875, 0.875, 0.1313], ["Si", 0.9993, 0.0027, 0.0888], ["Si", 0.2546, 0.2515, 0.0874], ["Si", 0.0016, 0.501, 0.0853], ["Si", 0.2515, 0.7497, 0.0863], ["Si", 0.4999, 0.0016, 0.0861], ["Si", 0.7482, 0.2531, 0.0866], ["Si", 0.5003, 0.5021, 0.0871], ["Si", 0.753, 0.7446, 0.0873], ["Si", 0.1364, 0.3808, 0.0432], ["Si", 0.385, 0.1366, 0.0407], ["Si", 0.1291, 0.8839, 0.0448], ["Si", 0.3791, 0.6275, 0.0415], ["Si", 0.6285, 0.3833, 0.0418], ["Si", 0.8799, 0.132, 0.0446], ["Si", 0.6264, 0.8698, 0.045], ["Si", 0.8765, 0.6247, 0.0388], ["Si", 0.0282, 0.238, 0.0024], ["Si", 0.2316, 0.0338, 0.0026], ["Si", 0.9811, 0.7857, 0.0026], ["Si", 0.2754, 0.4878, 0.9963], ["Si", 0.4893, 0.2866, 0.9948], ["Si", 0.7687, 0.9843, 0.0067], ["Si", 0.5255, 0.731, 0.998], ["Si", 0.7298, 0.52, 0.9933], ["Zr", 0.342, 0.5704, 0.6051], ["Zr", 0.1161, 0.1208, 0.6723], ["Sc", 0.1722, 0.9231, 0.8388], ["O", 0.5806, 0.8794, 0.648], ["O", 0.1278, 0.1232, 0.4548], ["O", 0.7907, 0.7831, 0.4816], ["O", 0.6045, 0.6387, 0.7085], ["O", 0.6176, 0.519, 0.7847], ["O", 0.9146, 0.5433, 0.7895], ["O", 0.5615, 0.2534, 0.9495], ["O", 0.123, 0.1279, 0.9876], ["O", 0.9977, 0.5149, 0.5717], ["O", 0.7902, 0.4695, 0.7283], ["Sc", 0.6273, 0.4057, 0.8981], ["Sc", 0.2369, 0.4604, 0.6953], ["Sc", 0.1281, 0.6575, 0.9122], ["Zr", 0.9698, 0.5719, 0.7213], ["O", 0.1487, 0.6115, 0.7262], ["O", 0.3452, 0.6029, 0.6687], ["O", 0.3418, 0.8799, 0.8029], ["Zr", 0.708, 0.676, 0.7614], ["O", 0.2227, 0.4329, 0.6327], ["Zr", 0.8625, 0.3606, 0.6689], ["O", 0.7825, 0.454, 0.8584], ["Zr", 0.8918, 0.6079, 0.8481], ["O", 0.8295, 0.9879, 0.7893], ["O", 0.8145, 0.227, 0.8026], ["O", 0.6259, 0.616, 0.4566], ["Sc", 0.2633, 0.7254, 0.7629], ["O", 0.0357, 0.7807, 0.6364], ["O", 0.5127, 0.0079, 0.8851], ["O", 0.0314, 0.4051, 0.704], ["O", 0.7619, 0.4602, 0.9464], ["O", 0.0127, 0.233, 0.6358], ["Sc", 0.1773, 0.208, 0.8271], ["Zr", 0.9124, 0.116, 0.8458], ["Zr", 0.4481, 0.1459, 0.8327], ["O", 0.4472, 0.1551, 0.6476], ["O", 0.7651, 0.0106, 0.5475], ["O", 0.5882, 0.0461, 0.8026], ["O", 0.0062, 0.0069, 0.574], ["Sc", 0.4003, 0.8848, 0.5221], ["O", 0.2176, 0.5574, 0.9551], ["O", 0.8749, 0.8894, 0.9843], ["O", 0.2388, 0.2253, 0.7007], ["O", 0.0388, 0.9987, 0.7106], ["Sc", 0.6187, 0.0559, 0.6476], ["O", 0.8085, 0.2134, 0.895], ["O", 0.5041, 0.6741, 0.6115], ["O", 0.342, 0.3021, 0.8218], ["O", 0.0137, 0.5238, 0.8895], ["Sc", 0.6081, 0.1051, 0.5308], ["Zr", 0.8552, 0.1316, 0.5921], ["O", 0.2151, 0.7042, 0.4806], ["O", 0.2249, 0.2242, 0.5664], ["O", 0.7128, 0.4692, 0.5454], ["O", 0.0191, 0.7601, 0.5509], ["O", 0.5062, 0.5029, 0.8733], ["O", 0.611, 0.8284, 0.7703], ["O", 0.6271, 0.6282, 0.9826], ["O", 0.464, 0.213, 0.5495], ["O", 0.9802, 0.3066, 0.9604], ["Zr", 0.4247, 0.2112, 0.7104], ["O", 0.7819, 0.9804, 0.8778], ["O", 0.987, 0.978, 0.4887], ["O", 0.982, 0.7565, 0.8722], ["O", 0.8772, 0.7501, 0.7389], ["O", 0.2823, 0.2871, 0.477], ["O", 0.2428, 0.8041, 0.8873], ["Zr", 0.4595, 0.9386, 0.759], ["Zr", 0.125, 0.619, 0.5292], ["O", 0.3825, 0.1138, 0.7659], ["O", 0.5742, 0.2466, 0.8645], ["O", 0.6075, 0.2887, 0.7547], ["Sc", 0.3588, 0.1037, 0.5897], ["O", 0.3377, 0.5939, 0.7936], ["Zr", 0.1315, 0.8713, 0.595], ["O", 0.4738, 0.4603, 0.5732], ["O", 0.7538, 0.7265, 0.8271], ["O", 0.7, 0.2138, 0.4869], ["O", 0.8949, 0.5565, 0.6596], ["O", 0.2124, 0.015, 0.6323], ["O", 0.6598, 0.3799, 0.6594], ["O", 0.5094, 0.0073, 0.4844], ["O", 0.4682, 0.4712, 0.4856], ["O", 0.2932, 0.9855, 0.9579], ["O", 0.2461, 0.716, 0.5771], ["Sc", 0.111, 0.3537, 0.5895], ["O", 0.4726, 0.7911, 0.9533], ["Sc", 0.6049, 0.8146, 0.5874], ["Zr", 0.6554, 0.119, 0.9106], ["O", 0.2805, 0.0777, 0.8557], ["Sc", 0.8833, 0.408, 0.535], ["Sc", 0.4847, 0.7326, 0.6736], ["O", 0.364, 0.8675, 0.4514], ["Sc", 0.3625, 0.3492, 0.5287], ["O", 0.0327, 0.759, 0.9541], ["Sc", 0.9291, 0.8859, 0.9119], ["Sc", 0.637, 0.3567, 0.5959], ["Sc", 0.8715, 0.871, 0.5301], ["Sc", 0.5704, 0.5718, 0.529], ["O", 0.5763, 0.0669, 0.7138], ["O", 0.3799, 0.3847, 0.9814], ["O", 0.0305, 0.9996, 0.8826], ["O", 0.8042, 0.0504, 0.6433], ["Zr", 0.3805, 0.8981, 0.914], ["O", 0.2482, 0.9781, 0.5454], ["O", 0.8249, 0.2178, 0.7095], ["O", 0.0289, 0.261, 0.8589], ["O", 0.1068, 0.8152, 0.7886], ["O", 0.8293, 0.3338, 0.6017], ["O", 0.7801, 0.7588, 0.5791], ["Zr", 0.7187, 0.1416, 0.7525], ["Sc", 0.695, 0.9041, 0.8255], ["Sc", 0.9227, 0.3644, 0.9059], ["O", 0.0675, 0.0654, 0.8036], ["O", 0.6622, 0.1745, 0.5919], ["Sc", 0.4449, 0.4712, 0.8159], ["O", 0.0107, 0.5208, 0.487], ["O", 0.9865, 0.2516, 0.5432], ["Sc", 0.1058, 0.1062, 0.529], ["O", 0.3774, 0.8208, 0.7192], ["O", 0.8628, 0.3708, 0.4589], ["O", 0.4142, 0.3948, 0.7142], ["O", 0.4944, 0.9725, 0.5701], ["O", 0.6974, 0.0362, 0.9649], ["Sc", 0.919, 0.6677, 0.6076], ["Zr", 0.9763, 0.9064, 0.7584], ["Sc", 0.5974, 0.4519, 0.7145], ["O", 0.5177, 0.7481, 0.5307], ["O", 0.2341, 0.4795, 0.5505], ["Sc", 0.7687, 0.4018, 0.7917]]}, "definitions": "The barrier for holes is the channel's valence edge less the insulator's, and that for electrons is the insulator's conduction edge less the channel's. By our own rule, the glass's valence edge passes over one filled level for every 20 anions, which in oxides usually puts it 0.2 to 0.7 eV under the highest, and with nitrogen can put it further. Its conduction edge passes over up to as many empty levels that are spread over fewer than ten atoms.", "run_times": ["r²SCAN and HSE06 on the channel's crystal in our DFT code (8 atoms): 26 s on 16 vCPUs (Intel Xeon).", "melt, quench and vibrations of the glass with PET-MAD, 6 runs (108 atoms): 1,836 to 2,384 s each on 4 vCPUs (AMD EPYC).", "r²SCAN relaxation of the glass in our DFT code, 6 runs (108 atoms): 117 to 609 s each on 16 vCPUs (AMD EPYC, Intel Xeon).", "levels of the glass in our DFT code, once with HSE06 and twice with dielectric-dependent PBE0, 6 runs (108 atoms): 247 to 283 s each on 16 vCPUs (AMD EPYC).", "melt and quench of the insulator on the channel with PET-MAD, 10 runs (220 atoms): 997 to 1,579 s each on 16 vCPUs (AMD EPYC).", "r²SCAN relaxation of the stack in our DFT code, 10 runs (220 atoms): 108 to 362 s each on 16 vCPUs (AMD EPYC, Intel Xeon)."]}